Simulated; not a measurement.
{"material": "amorphous Si₀.₉Pr₀.₁O₁.₉₅ on GaN", "family": "amorphous insulators on GaN and silicon carbide", "design": {"channel": "GaN", "host": "Si", "guest": "Pr", "share": 0.1, "nitrogen": 0}, "what": "one periodic stack of amorphous Si₀.₉Pr₀.₁O₁.₉₅ and GaN(0001), with two interfaces", "formula": "Ga120Pr4H18N120O87Si36", "method": "Quenched from the melt with the learned potential PET-MAD, and partly relaxed in r²SCAN (our DFT code) with the channel's inner planes held. The barriers use this stack's line-up, HSE06 edges for the channel, and dielectric-dependent PBE0 edges for the vibrating glass. The channel is two mirrored halves, whose backs are capped with hydrogen and face each other across a gap.", "check_against_measurements": {"summary": "Barriers for holes were compared with 18 photoemission values from three groups, mostly of simple oxides on GaN. A change of insulator within one group's values was 0.63 eV off, against 1.03 eV for predicting no change, but among the metal oxides alone it was hardly better than predicting no change. Barriers for electrons failed the same check (1.6 eV off, no better than no change), and oxynitrides, the interface's own dipole and the other properties are unchecked.", "properties": {"barrier for holes": {"bar": "missed, with an error in a change of 0.63 eV, where 0.5 was allowed and predicting no change gives 1.03", "least_change_taken_as_resolved": "0.65 eV"}}, "failed": {"barrier for electrons": "an error in a change of 1.63 eV, against a bar of 0.50 and 1.60 for predicting no change"}}, "known_limit": "Against 12 measured cases on GaN and SiC, ten of this method's conduction edges were within about 0.8 eV, as often high as low. MgO's was about 3 eV too low, and that of an oxide of Al and Ti 1.5 eV too high. So a change in the barrier for electrons between insulators was no better than predicting none. Where our DFT code holds a lanthanide's 4f shell in the core, it uses pslibrary's PAW files with an added f projector. That projector was set by agreement with VASP, so a repeat in VASP isn't wholly independent.", "caveats": ["The learned potential treated Pr as La. DFT has Pr with its 4f shell in the core, so the edges leave out any 4f levels.", "By our own rule, a cell is partly crystallised if its cations' strongest Bragg peak is over half a perfect crystal's. Glassy ones have 0.15 to 0.4 of it, and some lie between.", "The hybrid's gaps of these glasses can miss those of real films by about 2 eV either way. Silica's is 9.9 eV against a measured 8.9 (Afanas'ev and Stesmans, 2000), and MgO's barriers on GaN are 2.3 eV for holes and 0.1 for electrons, against a measured 1.2 and 2.8 (Supardan and colleagues, 2019)."], "against_photoemission": "This very pair wasn't compared. In the check's SiO₂ on GaN, the barrier for holes is within 0.1 eV of the median of 2 series of measurements (whose values span 1.2 eV). This design may miss by another amount.", "quench_ps": 13.8, "partly_crystallised": false, "strongest_bragg_peak_of_the_cations": 0.221, "barriers_ev": {"electrons": 3.318, "holes": 2.4}, "r2scan_gap_at_one_k_point_ev": 2.197, "largest_force_left_ev_angstrom": 0.024, "structure_from_learned_potential": {"lattice_angstrom": [[9.567, 5.524, 0.0], [-9.567, 5.524, 0.0], [0.0, 0.0, 47.299]], "sites_fractional": [["Ga", 0.0008, 0.5057, 0.5951], ["Ga", 0.1709, 0.8329, 0.5891], ["Ga", 0.999, 0.9987, 0.5932], ["Ga", 0.1636, 0.3327, 0.5948], ["Ga", 0.336, 0.6631, 0.5974], ["Ga", 0.3356, 0.1782, 0.5908], ["Ga", 0.496, 0.4887, 0.5893], ["Ga", 0.6605, 0.8251, 0.5933], ["Ga", 0.4891, 0.9885, 0.5935], ["Ga", 0.6689, 0.3312, 0.5904], ["Ga", 0.8239, 0.6562, 0.5933], ["Ga", 0.8311, 0.163, 0.5929], ["N", 0.1726, 0.6673, 0.5802], ["N", 0.3311, 0.0066, 0.5795], ["N", 0.1606, 0.1644, 0.5792], ["N", 0.3311, 0.4952, 0.5802], ["N", 0.4947, 0.8271, 0.5795], ["N", 0.506, 0.3319, 0.576], ["N", 0.6605, 0.6608, 0.5782], ["N", 0.8308, 0.9924, 0.58], ["N", 0.6601, 0.1557, 0.5805], ["N", 0.8361, 0.4998, 0.5786], ["N", 0.9983, 0.8293, 0.5822], ["N", 0.9972, 0.3366, 0.5805], ["Ga", 0.1678, 0.665, 0.5386], ["Ga", 0.3344, 0.002, 0.5377], ["Ga", 0.1654, 0.1669, 0.5382], ["Ga", 0.3324, 0.4998, 0.5387], ["Ga", 0.4986, 0.8315, 0.5387], ["Ga", 0.5012, 0.3337, 0.5362], ["Ga", 0.666, 0.6664, 0.5377], ["Ga", 0.8326, 0.9986, 0.5385], ["Ga", 0.6658, 0.1646, 0.5386], ["Ga", 0.8345, 0.5003, 0.538], ["Ga", 0.9988, 0.8328, 0.5385], ["Ga", 0.9998, 0.3345, 0.5391], ["N", 0.0, 0.5, 0.5248], ["N", 0.1667, 0.8333, 0.5248], ["N", 0.0, 0.0, 0.5248], ["N", 0.1667, 0.3333, 0.5248], ["N", 0.3333, 0.6667, 0.5248], ["N", 0.3333, 0.1667, 0.5248], ["N", 0.5, 0.5, 0.5248], ["N", 0.6667, 0.8333, 0.5248], ["N", 0.5, 0.0, 0.5248], ["N", 0.6667, 0.3333, 0.5248], ["N", 0.8333, 0.6667, 0.5248], ["N", 0.8333, 0.1667, 0.5248], ["Ga", 0.0, 0.5, 0.4834], ["Ga", 0.1667, 0.8333, 0.4834], ["Ga", 0.0, 0.0, 0.4834], ["Ga", 0.1667, 0.3333, 0.4834], ["Ga", 0.3333, 0.6667, 0.4834], ["Ga", 0.3333, 0.1667, 0.4834], ["Ga", 0.5, 0.5, 0.4834], ["Ga", 0.6667, 0.8333, 0.4834], ["Ga", 0.5, 0.0, 0.4834], ["Ga", 0.6667, 0.3333, 0.4834], ["Ga", 0.8333, 0.6667, 0.4834], ["Ga", 0.8333, 0.1667, 0.4834], ["N", 0.1667, 0.6667, 0.4698], ["N", 0.3333, 1.0, 0.4698], ["N", 0.1667, 0.1667, 0.4698], ["N", 0.3333, 0.5, 0.4698], ["N", 0.5, 0.8333, 0.4698], ["N", 0.5, 0.3333, 0.4698], ["N", 0.6667, 0.6667, 0.4698], ["N", 0.8333, 1.0, 0.4698], ["N", 0.6667, 0.1667, 0.4698], ["N", 0.8333, 0.5, 0.4698], ["N", 0.0, 0.8333, 0.4698], ["N", 1.0, 0.3333, 0.4698], ["Ga", 0.1667, 0.6667, 0.4285], ["Ga", 0.3333, 1.0, 0.4285], ["Ga", 0.1667, 0.1667, 0.4285], ["Ga", 0.3333, 0.5, 0.4285], ["Ga", 0.5, 0.8333, 0.4285], ["Ga", 0.5, 0.3333, 0.4285], ["Ga", 0.6667, 0.6667, 0.4285], ["Ga", 0.8333, 1.0, 0.4285], ["Ga", 0.6667, 0.1667, 0.4285], ["Ga", 0.8333, 0.5, 0.4285], ["Ga", 0.0, 0.8333, 0.4285], ["Ga", 1.0, 0.3333, 0.4285], ["N", 0.0, 0.5, 0.4149], ["N", 0.1667, 0.8333, 0.4149], ["N", 0.0, 0.0, 0.4149], ["N", 0.1667, 0.3333, 0.4149], ["N", 0.3333, 0.6667, 0.4149], ["N", 0.3333, 0.1667, 0.4149], ["N", 0.5, 0.5, 0.4149], ["N", 0.6667, 0.8333, 0.4149], ["N", 0.5, 0.0, 0.4149], ["N", 0.6667, 0.3333, 0.4149], ["N", 0.8333, 0.6667, 0.4149], ["N", 0.8333, 0.1667, 0.4149], ["Ga", 0.0, 0.5, 0.3736], ["Ga", 0.1667, 0.8333, 0.3736], ["Ga", 0.0, 0.0, 0.3736], ["Ga", 0.1667, 0.3333, 0.3736], ["Ga", 0.3333, 0.6667, 0.3736], ["Ga", 0.3333, 0.1667, 0.3736], ["Ga", 0.5, 0.5, 0.3736], ["Ga", 0.6667, 0.8333, 0.3736], ["Ga", 0.5, 0.0, 0.3736], ["Ga", 0.6667, 0.3333, 0.3736], ["Ga", 0.8333, 0.6667, 0.3736], ["Ga", 0.8333, 0.1667, 0.3736], ["N", 0.1667, 0.6667, 0.36], ["N", 0.3333, 1.0, 0.36], ["N", 0.1667, 0.1667, 0.36], ["N", 0.3333, 0.5, 0.36], ["N", 0.5, 0.8333, 0.36], ["N", 0.5, 0.3333, 0.36], ["N", 0.6667, 0.6667, 0.36], ["N", 0.8333, 1.0, 0.36], ["N", 0.6667, 0.1667, 0.36], ["N", 0.8333, 0.5, 0.36], ["N", 0.0, 0.8333, 0.36], ["N", 1.0, 0.3333, 0.36], ["H", 0.3333, 1.0, 0.3385], ["H", 0.1667, 0.1667, 0.3385], ["H", 0.3333, 0.5, 0.3385], ["H", 0.5, 0.8333, 0.3385], ["H", 0.6667, 0.6667, 0.3385], ["H", 0.6667, 0.1667, 0.3385], ["H", 0.8333, 0.5, 0.3385], ["H", 0.0, 0.8333, 0.3385], ["H", 1.0, 0.3333, 0.3385], ["Ga", 0.008, 0.5022, 0.9956], ["Ga", 0.1668, 0.8388, 0.9992], ["Ga", 0.0043, 0.0048, 0.001], ["Ga", 0.1714, 0.3332, 0.9978], ["Ga", 0.3506, 0.6751, 0.998], ["Ga", 0.3398, 0.1693, 0.0006], ["Ga", 0.5044, 0.4977, 0.9985], ["Ga", 0.6768, 0.8406, 0.0024], ["Ga", 0.5068, 0.0061, 0.0019], ["Ga", 0.6718, 0.3395, 0.0044], ["Ga", 0.8419, 0.6647, 0.0003], ["Ga", 0.8342, 0.1689, 0.0026], ["N", 0.1749, 0.6709, 0.01], ["N", 0.3356, 0.9997, 0.0134], ["N", 0.1728, 0.1708, 0.0143], ["N", 0.3374, 0.5022, 0.0115], ["N", 0.5074, 0.8399, 0.0148], ["N", 0.5017, 0.3346, 0.015], ["N", 0.6724, 0.6661, 0.0123], ["N", 0.8419, 0.0074, 0.0152], ["N", 0.6699, 0.1693, 0.0162], ["N", 0.8455, 0.5016, 0.0146], ["N", 0.002, 0.837, 0.014], ["N", 0.0066, 0.3374, 0.012], ["Ga", 0.1676, 0.6667, 0.0531], ["Ga", 0.3332, 0.9999, 0.0548], ["Ga", 0.1674, 0.1677, 0.0549], ["Ga", 0.3336, 0.5, 0.0537], ["Ga", 0.5002, 0.8339, 0.0553], ["Ga", 0.4992, 0.3334, 0.0555], ["Ga", 0.6672, 0.6656, 0.0543], ["Ga", 0.8349, 0.0012, 0.0558], ["Ga", 0.6668, 0.1664, 0.0563], ["Ga", 0.8363, 0.5007, 0.0552], ["Ga", 0.0003, 0.834, 0.0549], ["Ga", 0.0019, 0.3351, 0.054], ["N", 0.0, 0.5, 0.0684], ["N", 0.1667, 0.8333, 0.0684], ["N", 0.0, 0.0, 0.0684], ["N", 0.1667, 0.3333, 0.0684], ["N", 0.3333, 0.6667, 0.0684], ["N", 0.3333, 0.1667, 0.0684], ["N", 0.5, 0.5, 0.0684], ["N", 0.6667, 0.8333, 0.0684], ["N", 0.5, 0.0, 0.0684], ["N", 0.6667, 0.3333, 0.0684], ["N", 0.8333, 0.6667, 0.0684], ["N", 0.8333, 0.1667, 0.0684], ["Ga", 0.0, 0.5, 0.1098], ["Ga", 0.1667, 0.8333, 0.1098], ["Ga", 0.0, 0.0, 0.1098], ["Ga", 0.1667, 0.3333, 0.1098], ["Ga", 0.3333, 0.6667, 0.1098], ["Ga", 0.3333, 0.1667, 0.1098], ["Ga", 0.5, 0.5, 0.1098], ["Ga", 0.6667, 0.8333, 0.1098], ["Ga", 0.5, 0.0, 0.1098], ["Ga", 0.6667, 0.3333, 0.1098], ["Ga", 0.8333, 0.6667, 0.1098], ["Ga", 0.8333, 0.1667, 0.1098], ["N", 0.1667, 0.6667, 0.1234], ["N", 0.3333, 1.0, 0.1234], ["N", 0.1667, 0.1667, 0.1234], ["N", 0.3333, 0.5, 0.1234], ["N", 0.5, 0.8333, 0.1234], ["N", 0.5, 0.3333, 0.1234], ["N", 0.6667, 0.6667, 0.1234], ["N", 0.8333, 1.0, 0.1234], ["N", 0.6667, 0.1667, 0.1234], ["N", 0.8333, 0.5, 0.1234], ["N", 0.0, 0.8333, 0.1234], ["N", 1.0, 0.3333, 0.1234], ["Ga", 0.1667, 0.6667, 0.1647], ["Ga", 0.3333, 1.0, 0.1647], ["Ga", 0.1667, 0.1667, 0.1647], ["Ga", 0.3333, 0.5, 0.1647], ["Ga", 0.5, 0.8333, 0.1647], ["Ga", 0.5, 0.3333, 0.1647], ["Ga", 0.6667, 0.6667, 0.1647], ["Ga", 0.8333, 1.0, 0.1647], ["Ga", 0.6667, 0.1667, 0.1647], ["Ga", 0.8333, 0.5, 0.1647], ["Ga", 0.0, 0.8333, 0.1647], ["Ga", 1.0, 0.3333, 0.1647], ["N", 0.0, 0.5, 0.1783], ["N", 0.1667, 0.8333, 0.1783], ["N", 0.0, 0.0, 0.1783], ["N", 0.1667, 0.3333, 0.1783], ["N", 0.3333, 0.6667, 0.1783], ["N", 0.3333, 0.1667, 0.1783], ["N", 0.5, 0.5, 0.1783], ["N", 0.6667, 0.8333, 0.1783], ["N", 0.5, 0.0, 0.1783], ["N", 0.6667, 0.3333, 0.1783], ["N", 0.8333, 0.6667, 0.1783], ["N", 0.8333, 0.1667, 0.1783], ["Ga", 0.0, 0.5, 0.2196], ["Ga", 0.1667, 0.8333, 0.2196], ["Ga", 0.0, 0.0, 0.2196], ["Ga", 0.1667, 0.3333, 0.2196], ["Ga", 0.3333, 0.6667, 0.2196], ["Ga", 0.3333, 0.1667, 0.2196], ["Ga", 0.5, 0.5, 0.2196], ["Ga", 0.6667, 0.8333, 0.2196], ["Ga", 0.5, 0.0, 0.2196], ["Ga", 0.6667, 0.3333, 0.2196], ["Ga", 0.8333, 0.6667, 0.2196], ["Ga", 0.8333, 0.1667, 0.2196], ["N", 0.1667, 0.6667, 0.2332], ["N", 0.3333, 1.0, 0.2332], ["N", 0.1667, 0.1667, 0.2332], ["N", 0.3333, 0.5, 0.2332], ["N", 0.5, 0.8333, 0.2332], ["N", 0.5, 0.3333, 0.2332], ["N", 0.6667, 0.6667, 0.2332], ["N", 0.8333, 1.0, 0.2332], ["N", 0.6667, 0.1667, 0.2332], ["N", 0.8333, 0.5, 0.2332], ["N", 0.0, 0.8333, 0.2332], ["N", 1.0, 0.3333, 0.2332], ["H", 0.3333, 1.0, 0.2547], ["H", 0.1667, 0.1667, 0.2547], ["H", 0.3333, 0.5, 0.2547], ["H", 0.5, 0.8333, 0.2547], ["H", 0.6667, 0.6667, 0.2547], ["H", 0.6667, 0.1667, 0.2547], ["H", 0.8333, 0.5, 0.2547], ["H", 0.0, 0.8333, 0.2547], ["H", 1.0, 0.3333, 0.2547], ["Si", 0.7828, 0.6453, 0.6617], ["O", 0.9913, 0.5216, 0.6871], ["Si", 0.1177, 0.3273, 0.8519], ["O", 0.8704, 0.0509, 0.728], ["O", 0.2877, 0.5862, 0.6326], ["O", 0.3794, 0.4852, 0.7963], ["O", 0.1437, 0.6411, 0.805], ["O", 0.8624, 0.5382, 0.8098], ["O", 0.0222, 0.0298, 0.9621], ["O", 0.5245, 0.0557, 0.9628], ["O", 0.697, 0.2354, 0.9198], ["O", 0.9749, 0.1623, 0.6793], ["Si", 0.0216, 0.65, 0.8211], ["O", 0.2696, 0.145, 0.865], ["O", 0.48, 0.2672, 0.6684], ["Si", 0.1759, 0.1517, 0.9509], ["Si", 0.7865, 0.5544, 0.7818], ["Pr", 0.9324, 0.1762, 0.9264], ["O", 0.1957, 0.4744, 0.6858], ["Si", 0.0058, 0.7444, 0.9424], ["O", 0.0117, 0.0261, 0.636], ["O", 0.0368, 0.8044, 0.8153], ["O", 0.0147, 0.6022, 0.8547], ["O", 0.4623, 0.0973, 0.8428], ["O", 0.5788, 0.6286, 0.8345], ["Pr", 0.3569, 0.8792, 0.929], ["O", 0.6688, 0.344, 0.6275], ["Si", 0.5446, 0.5131, 0.9298], ["O", 0.441, 0.9839, 0.68], ["O", 0.1497, 0.853, 0.9598], ["O", 0.2796, 0.0446, 0.7402], ["O", 0.2554, 0.237, 0.7738], ["Si", 0.8227, 0.1698, 0.7299], ["Si", 0.4689, 0.1694, 0.8132], ["O", 0.2469, 0.461, 0.8664], ["O", 0.4201, 0.2858, 0.8167], ["Si", 0.0756, 0.4694, 0.7071], ["O", 0.8468, 0.8819, 0.8027], ["O", 0.8004, 0.1817, 0.9639], ["O", 0.6533, 0.4668, 0.9162], ["Si", 0.5456, 0.606, 0.8012], ["O", 0.7155, 0.7355, 0.6751], ["O", 0.8405, 0.1363, 0.6307], ["O", 0.6633, 0.9533, 0.6729], ["Si", 0.667, 0.1991, 0.9538], ["O", 0.08, 0.6776, 0.9216], ["O", 0.7463, 0.7508, 0.8764], ["Si", 0.9597, 0.8457, 0.7904], ["O", 0.8885, 0.7086, 0.7691], ["O", 0.613, 0.6812, 0.9298], ["O", 0.1525, 0.5592, 0.7345], ["Si", 0.876, 0.8581, 0.896], ["O", 0.3111, 0.1505, 0.962], ["Pr", 0.2923, 0.6635, 0.7703], ["O", 0.4971, 0.459, 0.9611], ["O", 0.5598, 0.8914, 0.9209], ["Si", 0.1824, 0.103, 0.753], ["O", 0.2058, 0.7449, 0.6674], ["Si", 0.6632, 0.3415, 0.9006], ["Si", 0.6169, 0.7474, 0.8591], ["Si", 0.3926, 0.1083, 0.8721], ["O", 0.0578, 0.481, 0.9567], ["O", 0.7833, 0.1923, 0.763], ["O", 0.9525, 0.7202, 0.6665], ["O", 0.3655, 0.0509, 0.7914], ["Si", 0.944, 0.4487, 0.869], ["O", 0.408, 0.8941, 0.7564], ["Si", 0.0996, 0.5425, 0.9253], ["O", 0.4069, 0.459, 0.9085], ["O", 0.6308, 0.2304, 0.8018], ["O", 0.7205, 0.4874, 0.6746], ["O", 0.0172, 0.9389, 0.8763], ["Si", 0.6116, 0.0593, 0.6837], ["O", 0.159, 0.1355, 0.9164], ["Si", 0.1302, 0.0983, 0.8828], ["O", 0.5411, 0.1785, 0.7504], ["Si", 0.6438, 0.3317, 0.6605], ["O", 0.7607, 0.4254, 0.7612], ["O", 0.6507, 0.8924, 0.8445], ["O", 0.548, 0.738, 0.7859], ["O", 0.0017, 0.4296, 0.9007], ["O", 0.7567, 0.6383, 0.6284], ["O", 0.1154, 0.3006, 0.6322], ["Si", 0.3981, 0.0321, 0.7581], ["O", 0.8961, 0.639, 0.9649], ["Pr", 0.7043, 0.9623, 0.8011], ["O", 0.9251, 0.7906, 0.9207], ["O", 0.3891, 0.9011, 0.6266], ["Si", 0.3654, 0.3013, 0.6557], ["O", 0.8471, 0.9766, 0.9081], ["O", 0.6364, 0.5425, 0.7874], ["O", 0.9831, 0.351, 0.8488], ["Si", 0.6816, 0.2613, 0.7686], ["O", 0.0169, 0.9607, 0.6901], ["O", 0.511, 0.245, 0.8879], ["Si", 0.6123, 0.7927, 0.6634], ["O", 0.455, 0.6999, 0.6764], ["O", 0.7034, 0.8841, 0.9654], ["Si", 0.9829, 0.1673, 0.6452], ["Si", 0.3501, 0.5495, 0.8922], ["O", 0.332, 0.9704, 0.8901], ["O", 0.1689, 0.2876, 0.8229], ["Si", 0.1151, 0.0178, 0.662], ["Si", 0.5778, 0.7955, 0.9437], ["O", 0.132, 0.1607, 0.7267], ["O", 0.4229, 0.7202, 0.9612], ["O", 0.6836, 0.2153, 0.6704], ["O", 0.0639, 0.1972, 0.8739], ["O", 0.0066, 0.5725, 0.6307], ["Si", 0.3037, 0.3186, 0.8033], ["O", 0.9492, 0.3157, 0.7186], ["O", 0.2207, 0.1801, 0.6692], ["O", 0.7809, 0.3941, 0.8755], ["O", 0.0616, 0.9766, 0.7707], ["O", 0.4756, 0.6877, 0.8783], ["Si", 0.3259, 0.5544, 0.6638], ["Si", 0.0385, 0.6359, 0.6622], ["O", 0.6705, 0.0971, 0.7157], ["O", 0.3976, 0.4559, 0.6627], ["O", 0.2122, 0.9609, 0.6492], ["O", 0.3653, 0.295, 0.6214], ["O", 0.607, 0.7864, 0.6296], ["Si", 0.9984, 0.0827, 0.7061], ["Si", 0.3198, 0.8993, 0.6567], ["O", 0.6739, 0.3347, 0.9664], ["O", 0.2592, 0.5948, 0.9135], ["O", 0.1647, 0.2922, 0.9585]]}, "structure_after_r2scan": {"lattice_angstrom": [[9.567, 5.524, 0.0], [-9.567, 5.524, 0.0], [0.0, 0.0, 47.299]], "sites_fractional": [["Ga", 0.0003, 0.5053, 0.5958], ["Ga", 0.1727, 0.8346, 0.5899], ["Ga", 0.999, 0.9988, 0.5934], ["Ga", 0.1631, 0.3324, 0.595], ["Ga", 0.3351, 0.6624, 0.5976], ["Ga", 0.3358, 0.1791, 0.5911], ["Ga", 0.4974, 0.4908, 0.5898], ["Ga", 0.6602, 0.8259, 0.5935], ["Ga", 0.4884, 0.9888, 0.5936], ["Ga", 0.6678, 0.3312, 0.5907], ["Ga", 0.8239, 0.6572, 0.5934], ["Ga", 0.8308, 0.1631, 0.5929], ["N", 0.1713, 0.6673, 0.5807], ["N", 0.3315, 0.0078, 0.5794], ["N", 0.1605, 0.1643, 0.5793], ["N", 0.3312, 0.495, 0.5804], ["N", 0.4942, 0.8275, 0.5797], ["N", 0.5052, 0.3332, 0.5762], ["N", 0.6611, 0.6624, 0.5783], ["N", 0.8309, 0.9926, 0.5801], ["N", 0.66, 0.1564, 0.5806], ["N", 0.8356, 0.4996, 0.579], ["N", 0.999, 0.8298, 0.5823], ["N", 0.9968, 0.3367, 0.5805], ["Ga", 0.1676, 0.665, 0.5389], ["Ga", 0.3343, 0.0022, 0.5378], ["Ga", 0.1654, 0.167, 0.5383], ["Ga", 0.3324, 0.4996, 0.5389], ["Ga", 0.4986, 0.8316, 0.5389], ["Ga", 0.5011, 0.3339, 0.5364], ["Ga", 0.6658, 0.6665, 0.5378], ["Ga", 0.8325, 0.9985, 0.5387], ["Ga", 0.6656, 0.1646, 0.5387], ["Ga", 0.8345, 0.5003, 0.5384], ["Ga", 0.999, 0.8329, 0.5387], ["Ga", 0.9998, 0.3347, 0.5392], ["N", 0.0, 0.5, 0.5248], ["N", 0.1667, 0.8333, 0.5248], ["N", 0.0, 0.0, 0.5248], ["N", 0.1667, 0.3333, 0.5248], ["N", 0.3333, 0.6667, 0.5248], ["N", 0.3333, 0.1667, 0.5248], ["N", 0.5, 0.5, 0.5248], ["N", 0.6667, 0.8333, 0.5248], ["N", 0.5, 0.0, 0.5248], ["N", 0.6667, 0.3333, 0.5248], ["N", 0.8333, 0.6667, 0.5248], ["N", 0.8333, 0.1667, 0.5248], ["Ga", 0.0, 0.5, 0.4834], ["Ga", 0.1667, 0.8333, 0.4834], ["Ga", 0.0, 0.0, 0.4834], ["Ga", 0.1667, 0.3333, 0.4834], ["Ga", 0.3333, 0.6667, 0.4834], ["Ga", 0.3333, 0.1667, 0.4834], ["Ga", 0.5, 0.5, 0.4834], ["Ga", 0.6667, 0.8333, 0.4834], ["Ga", 0.5, 0.0, 0.4834], ["Ga", 0.6667, 0.3333, 0.4834], ["Ga", 0.8333, 0.6667, 0.4834], ["Ga", 0.8333, 0.1667, 0.4834], ["N", 0.1667, 0.6667, 0.4698], ["N", 0.3333, 1.0, 0.4698], ["N", 0.1667, 0.1667, 0.4698], ["N", 0.3333, 0.5, 0.4698], ["N", 0.5, 0.8333, 0.4698], ["N", 0.5, 0.3333, 0.4698], ["N", 0.6667, 0.6667, 0.4698], ["N", 0.8333, 1.0, 0.4698], ["N", 0.6667, 0.1667, 0.4698], ["N", 0.8333, 0.5, 0.4698], ["N", 0.0, 0.8333, 0.4698], ["N", 1.0, 0.3333, 0.4698], ["Ga", 0.1667, 0.6667, 0.4285], ["Ga", 0.3333, 1.0, 0.4285], ["Ga", 0.1667, 0.1667, 0.4285], ["Ga", 0.3333, 0.5, 0.4285], ["Ga", 0.5, 0.8333, 0.4285], ["Ga", 0.5, 0.3333, 0.4285], ["Ga", 0.6667, 0.6667, 0.4285], ["Ga", 0.8333, 1.0, 0.4285], ["Ga", 0.6667, 0.1667, 0.4285], ["Ga", 0.8333, 0.5, 0.4285], ["Ga", 0.0, 0.8333, 0.4285], ["Ga", 1.0, 0.3333, 0.4285], ["N", 0.0, 0.5, 0.4149], ["N", 0.1667, 0.8333, 0.4149], ["N", 0.0, 0.0, 0.4149], ["N", 0.1667, 0.3333, 0.4149], ["N", 0.3333, 0.6667, 0.4149], ["N", 0.3333, 0.1667, 0.4149], ["N", 0.5, 0.5, 0.4149], ["N", 0.6667, 0.8333, 0.4149], ["N", 0.5, 0.0, 0.4149], ["N", 0.6667, 0.3333, 0.4149], ["N", 0.8333, 0.6667, 0.4149], ["N", 0.8333, 0.1667, 0.4149], ["Ga", 0.0, 0.5, 0.3736], ["Ga", 0.1667, 0.8333, 0.3736], ["Ga", 0.0, 0.0, 0.3736], ["Ga", 0.1667, 0.3333, 0.3736], ["Ga", 0.3333, 0.6667, 0.3736], ["Ga", 0.3333, 0.1667, 0.3736], ["Ga", 0.5, 0.5, 0.3736], ["Ga", 0.6667, 0.8333, 0.3736], ["Ga", 0.5, 0.0, 0.3736], ["Ga", 0.6667, 0.3333, 0.3736], ["Ga", 0.8333, 0.6667, 0.3736], ["Ga", 0.8333, 0.1667, 0.3736], ["N", 0.1667, 0.6667, 0.36], ["N", 0.3333, 1.0, 0.36], ["N", 0.1667, 0.1667, 0.36], ["N", 0.3333, 0.5, 0.36], ["N", 0.5, 0.8333, 0.36], ["N", 0.5, 0.3333, 0.36], ["N", 0.6667, 0.6667, 0.36], ["N", 0.8333, 1.0, 0.36], ["N", 0.6667, 0.1667, 0.36], ["N", 0.8333, 0.5, 0.36], ["N", 0.0, 0.8333, 0.36], ["N", 1.0, 0.3333, 0.36], ["H", 0.3333, 1.0, 0.3385], ["H", 0.1667, 0.1667, 0.3385], ["H", 0.3333, 0.5, 0.3385], ["H", 0.5, 0.8333, 0.3385], ["H", 0.6667, 0.6667, 0.3385], ["H", 0.6667, 0.1667, 0.3385], ["H", 0.8333, 0.5, 0.3385], ["H", 0.0, 0.8333, 0.3385], ["H", 1.0, 0.3333, 0.3385], ["Ga", 0.0062, 0.5018, 0.9959], ["Ga", 0.1639, 0.8379, 0.9994], ["Ga", 0.0015, 0.004, 0.0011], ["Ga", 0.1681, 0.3327, 0.9981], ["Ga", 0.3469, 0.6748, 0.9982], ["Ga", 0.3369, 0.1692, 0.0001], ["Ga", 0.5011, 0.4972, 0.9986], ["Ga", 0.673, 0.8397, 0.0022], ["Ga", 0.5036, 0.0051, 0.0015], ["Ga", 0.6694, 0.3389, 0.004], ["Ga", 0.8388, 0.6647, 0.0003], ["Ga", 0.8304, 0.1679, 0.0015], ["N", 0.1722, 0.6705, 0.0104], ["N", 0.3332, 0.0, 0.0132], ["N", 0.1706, 0.1706, 0.0143], ["N", 0.3345, 0.5018, 0.0117], ["N", 0.5045, 0.8396, 0.0148], ["N", 0.4994, 0.3341, 0.0148], ["N", 0.6696, 0.6659, 0.0123], ["N", 0.8389, 0.0072, 0.0148], ["N", 0.6674, 0.1685, 0.0158], ["N", 0.8432, 0.5014, 0.0143], ["N", 0.9996, 0.8364, 0.0141], ["N", 0.0028, 0.3358, 0.0118], ["Ga", 0.1673, 0.6667, 0.0533], ["Ga", 0.333, 0.0001, 0.0546], ["Ga", 0.1674, 0.1677, 0.0548], ["Ga", 0.3332, 0.5, 0.0537], ["Ga", 0.4999, 0.834, 0.0553], ["Ga", 0.4989, 0.3332, 0.0553], ["Ga", 0.6669, 0.6657, 0.0543], ["Ga", 0.8346, 0.0014, 0.0555], ["Ga", 0.6666, 0.1663, 0.056], ["Ga", 0.836, 0.5006, 0.055], ["Ga", 1.0, 0.8339, 0.055], ["Ga", 0.001, 0.3345, 0.0539], ["N", 0.0, 0.5, 0.0684], ["N", 0.1667, 0.8333, 0.0684], ["N", 0.0, 0.0, 0.0684], ["N", 0.1667, 0.3333, 0.0684], ["N", 0.3333, 0.6667, 0.0684], ["N", 0.3333, 0.1667, 0.0684], ["N", 0.5, 0.5, 0.0684], ["N", 0.6667, 0.8333, 0.0684], ["N", 0.5, 0.0, 0.0684], ["N", 0.6667, 0.3333, 0.0684], ["N", 0.8333, 0.6667, 0.0684], ["N", 0.8333, 0.1667, 0.0684], ["Ga", 0.0, 0.5, 0.1098], ["Ga", 0.1667, 0.8333, 0.1098], ["Ga", 0.0, 0.0, 0.1098], ["Ga", 0.1667, 0.3333, 0.1098], ["Ga", 0.3333, 0.6667, 0.1098], ["Ga", 0.3333, 0.1667, 0.1098], ["Ga", 0.5, 0.5, 0.1098], ["Ga", 0.6667, 0.8333, 0.1098], ["Ga", 0.5, 0.0, 0.1098], ["Ga", 0.6667, 0.3333, 0.1098], ["Ga", 0.8333, 0.6667, 0.1098], ["Ga", 0.8333, 0.1667, 0.1098], ["N", 0.1667, 0.6667, 0.1234], ["N", 0.3333, 1.0, 0.1234], ["N", 0.1667, 0.1667, 0.1234], ["N", 0.3333, 0.5, 0.1234], ["N", 0.5, 0.8333, 0.1234], ["N", 0.5, 0.3333, 0.1234], ["N", 0.6667, 0.6667, 0.1234], ["N", 0.8333, 1.0, 0.1234], ["N", 0.6667, 0.1667, 0.1234], ["N", 0.8333, 0.5, 0.1234], ["N", 0.0, 0.8333, 0.1234], ["N", 1.0, 0.3333, 0.1234], ["Ga", 0.1667, 0.6667, 0.1647], ["Ga", 0.3333, 1.0, 0.1647], ["Ga", 0.1667, 0.1667, 0.1647], ["Ga", 0.3333, 0.5, 0.1647], ["Ga", 0.5, 0.8333, 0.1647], ["Ga", 0.5, 0.3333, 0.1647], ["Ga", 0.6667, 0.6667, 0.1647], ["Ga", 0.8333, 1.0, 0.1647], ["Ga", 0.6667, 0.1667, 0.1647], ["Ga", 0.8333, 0.5, 0.1647], ["Ga", 0.0, 0.8333, 0.1647], ["Ga", 1.0, 0.3333, 0.1647], ["N", 0.0, 0.5, 0.1783], ["N", 0.1667, 0.8333, 0.1783], ["N", 0.0, 0.0, 0.1783], ["N", 0.1667, 0.3333, 0.1783], ["N", 0.3333, 0.6667, 0.1783], ["N", 0.3333, 0.1667, 0.1783], ["N", 0.5, 0.5, 0.1783], ["N", 0.6667, 0.8333, 0.1783], ["N", 0.5, 0.0, 0.1783], ["N", 0.6667, 0.3333, 0.1783], ["N", 0.8333, 0.6667, 0.1783], ["N", 0.8333, 0.1667, 0.1783], ["Ga", 0.0, 0.5, 0.2196], ["Ga", 0.1667, 0.8333, 0.2196], ["Ga", 0.0, 0.0, 0.2196], ["Ga", 0.1667, 0.3333, 0.2196], ["Ga", 0.3333, 0.6667, 0.2196], ["Ga", 0.3333, 0.1667, 0.2196], ["Ga", 0.5, 0.5, 0.2196], ["Ga", 0.6667, 0.8333, 0.2196], ["Ga", 0.5, 0.0, 0.2196], ["Ga", 0.6667, 0.3333, 0.2196], ["Ga", 0.8333, 0.6667, 0.2196], ["Ga", 0.8333, 0.1667, 0.2196], ["N", 0.1667, 0.6667, 0.2332], ["N", 0.3333, 1.0, 0.2332], ["N", 0.1667, 0.1667, 0.2332], ["N", 0.3333, 0.5, 0.2332], ["N", 0.5, 0.8333, 0.2332], ["N", 0.5, 0.3333, 0.2332], ["N", 0.6667, 0.6667, 0.2332], ["N", 0.8333, 1.0, 0.2332], ["N", 0.6667, 0.1667, 0.2332], ["N", 0.8333, 0.5, 0.2332], ["N", 0.0, 0.8333, 0.2332], ["N", 1.0, 0.3333, 0.2332], ["H", 0.3333, 1.0, 0.2547], ["H", 0.1667, 0.1667, 0.2547], ["H", 0.3333, 0.5, 0.2547], ["H", 0.5, 0.8333, 0.2547], ["H", 0.6667, 0.6667, 0.2547], ["H", 0.6667, 0.1667, 0.2547], ["H", 0.8333, 0.5, 0.2547], ["H", 0.0, 0.8333, 0.2547], ["H", 1.0, 0.3333, 0.2547], ["Si", 0.7807, 0.6433, 0.6616], ["O", 0.9911, 0.5265, 0.6896], ["Si", 0.109, 0.3311, 0.8517], ["O", 0.8623, 0.0486, 0.728], ["O", 0.2882, 0.5852, 0.6328], ["O", 0.3727, 0.4887, 0.7966], ["O", 0.1383, 0.645, 0.8055], ["O", 0.8571, 0.5454, 0.8118], ["O", 0.0172, 0.0252, 0.9623], ["O", 0.5163, 0.0523, 0.9622], ["O", 0.6801, 0.2323, 0.9187], ["O", 0.969, 0.1608, 0.6792], ["Si", 0.0189, 0.657, 0.822], ["O", 0.259, 0.1534, 0.8649], ["O", 0.4762, 0.2662, 0.6702], ["Si", 0.1675, 0.1503, 0.9508], ["Si", 0.7827, 0.558, 0.7832], ["Pr", 0.9354, 0.1865, 0.9258], ["O", 0.1905, 0.4733, 0.6856], ["Si", 0.9997, 0.7472, 0.9423], ["O", 0.009, 0.0252, 0.6362], ["O", 0.0345, 0.8112, 0.8159], ["O", 0.015, 0.6106, 0.8557], ["O", 0.4385, 0.0886, 0.842], ["O", 0.5754, 0.6325, 0.8344], ["Pr", 0.3463, 0.8784, 0.9286], ["O", 0.6519, 0.3374, 0.6276], ["Si", 0.5327, 0.5115, 0.93], ["O", 0.4384, 0.9819, 0.6798], ["O", 0.1454, 0.8506, 0.96], ["O", 0.2824, 0.0591, 0.7383], ["O", 0.2456, 0.2404, 0.7737], ["Si", 0.8179, 0.1696, 0.7304], ["Si", 0.4568, 0.1685, 0.8128], ["O", 0.2383, 0.4632, 0.8663], ["O", 0.4115, 0.2876, 0.8163], ["Si", 0.0752, 0.469, 0.7084], ["O", 0.8508, 0.894, 0.8016], ["O", 0.7944, 0.181, 0.9625], ["O", 0.6408, 0.4649, 0.9165], ["Si", 0.5395, 0.608, 0.8013], ["O", 0.7132, 0.7335, 0.675], ["O", 0.837, 0.1348, 0.6306], ["O", 0.6608, 0.9512, 0.6736], ["Si", 0.6585, 0.1963, 0.9527], ["O", 0.0731, 0.6794, 0.9214], ["O", 0.7383, 0.7524, 0.8771], ["Si", 0.9601, 0.8509, 0.7902], ["O", 0.8855, 0.7105, 0.7699], ["O", 0.6023, 0.6795, 0.9303], ["O", 0.1555, 0.554, 0.7358], ["Si", 0.868, 0.8624, 0.8963], ["O", 0.3051, 0.1526, 0.9615], ["Pr", 0.2917, 0.6724, 0.7716], ["O", 0.4843, 0.4564, 0.9614], ["O", 0.5468, 0.886, 0.92], ["Si", 0.1797, 0.108, 0.7523], ["O", 0.2029, 0.7429, 0.6672], ["Si", 0.6535, 0.344, 0.8997], ["Si", 0.6114, 0.7504, 0.8591], ["Si", 0.3811, 0.1147, 0.8716], ["O", 0.053, 0.484, 0.9567], ["O", 0.7771, 0.1903, 0.7638], ["O", 0.9504, 0.718, 0.6663], ["O", 0.3567, 0.0559, 0.7898], ["Si", 0.9395, 0.4552, 0.8692], ["O", 0.4009, 0.8989, 0.7555], ["Si", 0.0934, 0.5451, 0.9253], ["O", 0.3952, 0.459, 0.9088], ["O", 0.6206, 0.2268, 0.8024], ["O", 0.7188, 0.4856, 0.6744], ["O", 0.007, 0.9431, 0.8759], ["Si", 0.6089, 0.0582, 0.6837], ["O", 0.1471, 0.1397, 0.9163], ["Si", 0.1189, 0.102, 0.8825], ["O", 0.5407, 0.184, 0.7503], ["Si", 0.638, 0.3289, 0.6608], ["O", 0.7599, 0.4274, 0.7633], ["O", 0.6459, 0.8955, 0.8447], ["O", 0.5405, 0.7405, 0.7862], ["O", 0.9947, 0.43, 0.9009], ["O", 0.7537, 0.6355, 0.6283], ["O", 0.1123, 0.2984, 0.6322], ["Si", 0.3945, 0.039, 0.757], ["O", 0.8872, 0.6425, 0.9644], ["Pr", 0.6995, 0.964, 0.8008], ["O", 0.9227, 0.7963, 0.9204], ["O", 0.3819, 0.8996, 0.6262], ["Si", 0.3617, 0.2984, 0.6567], ["O", 0.8382, 0.9791, 0.9088], ["O", 0.6312, 0.5461, 0.7874], ["O", 0.9763, 0.3576, 0.8484], ["Si", 0.6774, 0.2626, 0.7696], ["O", 0.0107, 0.9593, 0.6905], ["O", 0.5076, 0.2566, 0.8841], ["Si", 0.6098, 0.791, 0.6636], ["O", 0.4529, 0.6979, 0.6768], ["O", 0.691, 0.8832, 0.9654], ["Si", 0.9793, 0.1658, 0.6452], ["Si", 0.3429, 0.552, 0.8919], ["O", 0.3219, 0.9852, 0.8919], ["O", 0.1601, 0.2903, 0.8228], ["Si", 0.1106, 0.0165, 0.6626], ["Si", 0.5662, 0.7946, 0.9436], ["O", 0.1241, 0.1635, 0.7266], ["O", 0.4111, 0.7205, 0.9611], ["O", 0.6804, 0.2131, 0.6699], ["O", 0.0514, 0.2007, 0.8738], ["O", 0.0004, 0.559, 0.6324], ["Si", 0.2951, 0.3212, 0.8031], ["O", 0.9463, 0.3145, 0.7194], ["O", 0.2163, 0.1782, 0.67], ["O", 0.7777, 0.4025, 0.876], ["O", 0.0649, 0.9751, 0.7695], ["O", 0.4682, 0.688, 0.8777], ["Si", 0.3228, 0.5524, 0.6642], ["Si", 0.0353, 0.6317, 0.6631], ["O", 0.6664, 0.099, 0.7158], ["O", 0.3933, 0.4529, 0.6635], ["O", 0.2079, 0.9597, 0.6498], ["O", 0.3621, 0.2896, 0.6225], ["O", 0.6053, 0.7867, 0.6298], ["Si", 0.9908, 0.0814, 0.7062], ["Si", 0.3155, 0.8977, 0.6568], ["O", 0.6672, 0.3315, 0.9661], ["O", 0.2525, 0.5987, 0.9131], ["O", 0.1523, 0.2885, 0.9588]]}, "definitions": "The barrier for holes is the channel's valence edge less the insulator's, and that for electrons is the insulator's conduction edge less the channel's. By our own rule, the glass's valence edge passes over one filled level for every 20 anions, which in oxides usually puts it 0.2 to 0.7 eV under the highest, and with nitrogen can put it further. Its conduction edge passes over up to as many empty levels that are spread over fewer than ten atoms.", "run_times": ["r²SCAN and HSE06 on the channel's crystal in our DFT code (4 atoms): 11 s on 16 vCPUs (Intel Xeon).", "melt, quench and vibrations of the glass with PET-MAD, 6 runs (115 atoms): 2,128 to 2,393 s each on 4 vCPUs (AMD EPYC).", "r²SCAN relaxation of the glass in our DFT code, 6 runs (115 atoms): 228 to 1,319 s each on 16 vCPUs (Intel Xeon).", "levels of the glass in our DFT code, once with HSE06 and twice with dielectric-dependent PBE0, 6 runs (115 atoms): 410 to 557 s each on 16 vCPUs (Intel Xeon).", "melt and quench of the insulator on the channel with PET-MAD, 10 runs (295 atoms): 1,626 to 1,943 s each on 16 vCPUs (AMD EPYC, Intel Xeon).", "r²SCAN relaxation of the stack in our DFT code, 10 runs (385 atoms): 667 to 1,728 s each on 16 vCPUs (Intel Xeon)."]}